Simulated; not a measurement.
{"formula": "RhSbSe3", "space_group": "Pnma", "property": "relaxed structure and formation energy", "method": {"name": "r²SCAN", "program": "dft", "known_error": "On compounds other than oxides and halides in our tests, it missed measured formation enthalpies by 0.06 eV per atom and volumes by 1.6% on average. Its competing phases and elements may have used any of our builds. Put on one zero, their energies agreed within 0.13 meV per atom in nine of ten, but about one magnetic run in fifty ended in another state."}, "notes": ["A learned potential took the relaxation's first steps, and DFT finished it. No distortion of lower symmetry was looked for, except any that an order of spins or orbitals brings, so the crystal may be unstable against one.", "The values with spin–orbit coupling rest on a further run, with no atom moved. All the others leave it out.", "The hull is built from a list of measured and predicted phases of these elements, in the same method. Most of those were relaxed by a learned potential and then loosely by DFT, which in a few left the potential's cell as it was.", "In our tests the cohesive energies of 22 transition metals missed by 0.4 eV per atom on average, and a compound carries its elements' errors in proportion.", "A label such as Se1 counts that element's sites, in the structure's order.", "The formation energy is relative to fcc Rh, rhombohedral Sb and trigonal Se.", "Our list of phases has no other structure of this formula, so none was compared."], "caution": "Some of these results are doubtful; see the notes after them.", "values": {"formation_energy_eV_per_atom": -0.43, "energy_above_hull_meV_per_atom": 24, "cohesive_energy_eV_per_atom": 3.54, "band_gap_eV": 0.63, "gap_is_direct": false, "least_direct_gap_eV": 0.91, "density_g_per_cm3": 6.63, "volume_Å3_per_atom": 23.13, "magnetic_order": "none", "formation_energy_with_spin_orbit_eV_per_atom": -0.425, "band_gap_with_spin_orbit_eV": 0.6, "least_direct_gap_with_spin_orbit_eV": 0.88, "dimensions_of_bonding": 3, "is_polar": false, "nearest_neighbours_Å": {"Rh–Se": 2.48, "Sb–Se": 2.66}, "neighbours": {"Rh": "6 Se at 2.48 to 2.53 Å [RhSe₆ octahedron, angles 81 to 99°]", "Sb": "6 Se at 2.66 to 3.30 Å [2 more Se at 3.79 Å]", "Se1": "2 Rh at 2.53 Å and 3 Sb (1 at 2.74 and 2 at 3.30 Å)", "Se2": "1 Rh at 2.48 Å and 2 Sb at 2.66 Å", "Se3": "3 Rh (1 at 2.50 and 2 at 2.51 Å) and 1 Sb at 3.05 Å"}, "shortest_distances_of_other_pairs_Å": {"Rh–Rh": 3.77, "Sb–Sb": 3.83, "Rh–Sb": 3.87}, "lowest_mixture_of_other_formulas": [{"formula": "RhSbSe4", "space_group": "C2/m", "share_of_atoms": 0.8, "formation_energy_eV_per_atom": -0.408, "structure_is_from": "Alexandria"}, {"formula": "RhSbSe", "space_group": "P2_13", "share_of_atoms": 0.2, "formation_energy_eV_per_atom": -0.637, "structure_is_from": "the Materials Project"}], "energy_above_that_mixture_meV_per_atom": 24}, "structure": {"cell": {"a": 9.211, "b": 3.828, "c": 13.118}, "sites": [["Rh", "4c", 0.1635, 0.25, 0.047], ["Sb", "4c", 0.013, 0.25, 0.666], ["Se", "4c", 0.1752, 0.25, 0.4911], ["Se", "4c", 0.2963, 0.25, 0.2111], ["Se", "4c", 0.4948, 0.25, 0.602]], "relaxed_in": "r²SCAN", "before_relaxation": {"source": "a calculated one from the Alexandria database", "space_group": "Pnma", "cell": {"a": 9.228, "b": 3.87, "c": 13.088}, "sites": [["Rh", "4c", 0.1663, 0.25, 0.0461], ["Sb", "4c", 0.0045, 0.25, 0.6663], ["Se", "4c", 0.1731, 0.25, 0.4904], ["Se", "4c", 0.3011, 0.25, 0.2106], ["Se", "4c", 0.4917, 0.25, 0.6017]]}}, "notes_on_the_results": {"notes": ["With a gap as narrow as this crystal's, r²SCAN can put the wrong valley lowest, as it does in Ge.", "Through its 6 Se, Rh shares edges with 4 Rh and 3 Sb, and corners with 5 Sb. Through its 6 Se, Sb shares edges with 3 Rh and 4 Sb, and corners with 5 Rh.", "No moments survive from a start with parallel spins.", "The band gap is indirect, from Γ to the zone-boundary point k = (0, 0.5, 0.5). The least direct gap lies at a point near k = (0, 0, 0.29). Here k is in the reciprocal axes of the conventional cell.", "Without spin–orbit coupling, a narrow gap in r²SCAN of a compound of Sb, Te, Hg or Tl can be too wide as well as too narrow."]}, "run_times": {"relaxation_and_ground_state": ["The learned potential PET-MAD, first guess at the structure, which DFT may not use (20 atoms): 8 s on 4 vCPUs (AMD EPYC).", "r²SCAN single point, 3 runs (20 atoms): from 21 s (36 k-points) to 35 s (96 k-points) on 4 vCPUs (AMD EPYC), summing to 82 s.", "r²SCAN relaxation, 2 runs (20 atoms): 13 s (84 k-points, 2 steps) and 19 s (48 k-points, 8 steps) on 16 vCPUs (AMD EPYC).", "r²SCAN single point with band energies, 2 runs (20 atoms, 48 k-points): 14 s (bands at 25 k-points) and 20 s (bands at 75 k-points) on 16 vCPUs (AMD EPYC).", "r²SCAN single point with band energies, 2 runs (20 atoms, 48 k-points, bands at 7 k-points): 20 s each on 4 vCPUs (AMD EPYC).", "r²SCAN+SOC single point with band energies (20 atoms, 36 k-points, bands at 15 k-points): 34 s on 16 vCPUs (AMD EPYC).", "Together these used 35 vCPU-minutes."]}}